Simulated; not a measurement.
{"formula": "Ag2AuAl", "space_group": "P4/nmm", "property": "relaxed structure and formation energy", "method": {"name": "r²SCAN", "program": "our DFT code", "known_error": "On alloys and other crystals with few anions or none in our tests, it missed measured formation enthalpies by 0.05 eV per atom and volumes by 1.5% on average. Its competing phases and elements may have used any of our builds. Put on one zero, their energies agreed within 0.13 meV per atom in nine of ten, but about one magnetic run in fifty ended in another state."}, "notes": ["A learned potential took the relaxation's first steps, and DFT finished it. No distortion of lower symmetry was looked for, except any that an order of spins or orbitals brings, so the crystal may be unstable against one.", "The values with spin–orbit coupling rest on a further run, with no atom moved. All the others leave it out. In our tests on six compounds, our DFT code and VASP differed by 0.01 eV per atom on average in the coupling's effect on the formation energy.", "The hull is built from a list of measured and predicted phases of these elements, in the same method. Most of those were relaxed by a learned potential and then loosely by DFT, which in a few left the potential's cell as it was.", "In our tests the cohesive energies of 22 transition metals missed by 0.4 eV per atom on average, and a compound carries its elements' errors in proportion.", "The states at the Fermi level are averaged over about 0.1 eV.", "A label such as Ag1 counts that element's sites, in the structure's order.", "The formation energy is relative to fcc Ag, fcc Au and fcc Al.", "Our list of phases has no other structure of this formula, so none was compared."], "structure": {"origin_choice": 2, "cell": {"a": 4.292, "c": 7.252}, "sites": [["Ag", "2a", 0.75, 0.25, 0], ["Ag", "2c", 0.25, 0.25, 0.257], ["Au", "2c", 0.25, 0.25, 0.7112], ["Al", "2b", 0.75, 0.25, 0.5]], "relaxed_in": "r²SCAN", "before_relaxation": {"source": "a calculated one from the Alexandria database", "space_group": "P4/nmm", "origin_choice": 2, "cell": {"a": 4.339, "c": 7.303}, "sites": [["Ag", "2a", 0.75, 0.25, 0], ["Ag", "2c", 0.25, 0.25, 0.2594], ["Au", "2c", 0.25, 0.25, 0.7113], ["Al", "2b", 0.75, 0.25, 0.5]]}}, "values": {"formation_energy_eV_per_atom": -0.167, "energy_above_hull_meV_per_atom": 44, "cohesive_energy_eV_per_atom": 3.36, "band_gap_eV": 0.0, "states_at_fermi_level_per_eV_per_atom": 0.25, "unenhanced_sommerfeld_coefficient_mJ_per_K2_per_mol_of_atoms": 0.6, "density_g_per_cm3": 10.93, "volume_Å3_per_atom": 16.7, "magnetic_order": "none", "formation_energy_with_spin_orbit_eV_per_atom": -0.178, "band_gap_with_spin_orbit_eV": 0.0, "states_at_fermi_level_with_spin_orbit_per_eV_per_atom": 0.26, "dimensions_of_bonding": 3, "is_polar": false, "nearest_neighbours_Å": {"Au–Al": 2.64, "Ag–Al": 2.78, "Ag–Ag": 2.84}, "neighbours": {"Ag1": "8 Ag (4 at 2.84 and 4 at 3.03 Å) and 4 Au at 3.00 Å [cuboctahedron]", "Ag2": "4 Al at 2.78 Å, 4 Ag at 2.84 Å and 4 Au at 3.04 Å", "Au": "4 Al at 2.64 Å and 8 Ag (4 at 3.00 and 4 at 3.04 Å)", "Al": "4 Au at 2.64 Å, 4 Ag at 2.78 Å and 4 Al at 3.03 Å [distorted cuboctahedron]"}, "lowest_mixture_of_other_formulas": [{"formula": "Ag3Au", "space_group": "Pm-3m", "share_of_atoms": 0.4, "formation_energy_eV_per_atom": -0.059, "structure_is_from": "the Materials Project"}, {"formula": "AuAl2", "space_group": "Fm-3m", "share_of_atoms": 0.375, "formation_energy_eV_per_atom": -0.483, "structure_is_from": "the Materials Project"}, {"formula": "Ag8Au", "space_group": "I4/mmm", "share_of_atoms": 0.225, "formation_energy_eV_per_atom": -0.03, "structure_is_from": "Alexandria"}], "energy_above_that_mixture_meV_per_atom": 44}, "notes_on_the_results": {"notes": ["No lower state came from starting with parallel spins."]}, "run_times": {"relaxation_and_ground_state": ["The learned potential PET-MAD, first guess at the structure, which DFT may not use (8 atoms): 12 s on 4 vCPUs (AMD EPYC).", "Our DFT code, r²SCAN single point, 5 runs (8 atoms): from 9 s (256 k-points, light settings) to 13 s (640 k-points) on 4 vCPUs (AMD EPYC), summing to 56 s.", "Our DFT code, r²SCAN relaxation (8 atoms, 294 k-points, 10 steps): 28 s on 4 vCPUs (AMD EPYC).", "Our DFT code, r²SCAN single point with band energies (8 atoms, 384 k-points, bands at 165 k-points): 13 s on 4 vCPUs (AMD EPYC).", "Our DFT code, r²SCAN single point with density of states (8 atoms, 128 k-points, 1,024-point k-mesh for the density of states): 14 s on 4 vCPUs (AMD EPYC).", "Our DFT code, r²SCAN+SOC single point with density of states (8 atoms, 128 k-points, 1,024-point k-mesh for the density of states): 15 s on 16 vCPUs (AMD EPYC).", "Together these used 12 vCPU-minutes."]}}